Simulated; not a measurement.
{"formula": "K8H3Cl4F", "space_group": "R-3m", "property": "spin–orbit splittings at the band edges", "method": {"name": "r²SCAN with spin–orbit coupling", "program": "dft", "known_error": "In our tests on 11 semiconductors with no atom heavier than tellurium, r²SCAN's split-off energies were typically 5% under the measured ones (in Carrier and Wei, arXiv:cond-mat/0403409), while its gaps are usually too narrow, and its spin splittings have had only one test against measurement (Sakano et al., arXiv:1205.3005)."}, "notes": ["The bands, and so the gap, were made self-consistent with spin–orbit coupling, with no atom moved.", "The crystal has an inversion, which with time reversal keeps every level twofold, so no band's spins are split.", "Coordinates of k are in the reciprocal axes of the conventional cell.", "The remaining notes are on the crystal's structure and ground state.", "The gap in r²SCAN+rVV10 is typically 20 to 30% too narrow, by our tests."], "values": {"r²SCAN_gap_without_the_coupling_eV": 4.59, "r²SCAN_gap_with_the_coupling_eV": 4.59, "valence_top_at": "zone-boundary point k = (0, 0, 1.5)", "conduction_bottom_at": "zone-boundary point k = (0, 0, 1.5)", "valence_spin_splitting_meV": 0, "valence_spin_splitting_coefficient_α_eV_Å": 0, "conduction_spin_splitting_meV": 0, "conduction_spin_splitting_coefficient_α_eV_Å": 0}, "structure": {"cell": {"a": 8.317, "c": 20.563}, "sites": [["K", "6c", 0, 0, 0.2414], ["K", "18h", 0.1632, 0.8368, 0.5733], ["H", "9d", 0.5, 0, 0.5], ["Cl", "3a", 0, 0, 0], ["Cl", "9e", 0.5, 0, 0], ["F", "3b", 0, 0, 0.5]], "relaxed_in": "r²SCAN+rVV10", "starting_structure": "a calculated one from the Alexandria database"}, "ground_state": {"method": "r²SCAN+rVV10", "program": "dft", "energy_above_hull_meV_per_atom": 23, "magnetic_order": "none"}, "notes_on_the_results": {"notes": ["Without the coupling, neither edge is a threefold level that lies clear of the other bands, so no split-off energy is given."]}, "run_times": {"this_property": ["r²SCAN single point, 2 runs (16 atoms): 5 s (3×3×3 k-mesh) and 8 s (98 k-points) on 4 vCPUs (Intel Xeon).", "r²SCAN single point with band energies (16 atoms, 3×3×3 k-mesh, bands at 35 k-points): 9 s on 16 vCPUs (Intel Xeon).", "r²SCAN single point with band energies (16 atoms, 3×3×3 k-mesh, bands at 12 k-points): 8 s on 4 vCPUs (Intel Xeon).", "r²SCAN+SOC single point with band energies (16 atoms, 3×3×3 k-mesh, with a search for the band edges over many further k-points): 12 s on 16 vCPUs (Intel Xeon).", "Together these used 7.0 vCPU-minutes."]}}